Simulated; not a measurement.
{"formula": "Ca4InN", "space_group": "Cmcm", "property": "electric field gradients and quadrupole couplings", "method": {"name": "r²SCAN+rVV10", "program": "dft", "known_error": "In our tests on 74 crystals, none a known magnet or with a U, 83 quadrupole couplings lay typically 10% from the measured ones, but small ones can be far off, and in four salts with nearly degenerate d orbitals Fe's Mössbauer splittings were mostly 1.6 to 3 times too large."}, "notes": ["The gradients are for atoms at rest. Vzz is the tensor's principal value of largest size. A coupling is the size of eQVzz/h, for the isotope's tabulated quadrupole moment Q (Stone, IAEA, INDC(NDS)-0833, 2021). A site's number counts its element's sites in the structure's order.", "Spin–orbit coupling is left out, which can move the gradients at and beside In. In our tests it moved some heavy elements' by next to nothing, and Bi's in Bi₂Se₃ by over half.", "The gradients are those of the magnetic state, whose order, uneven filling of the orbitals or slight distortion can give a site a gradient or an asymmetry that the structure's symmetry forbids. Where it makes a site's atoms differ, the largest is given. An NQR line leaves out the hyperfine field of that order, which would split it.", "The remaining notes are on the crystal's structure and ground state.", "r²SCAN+rVV10 can give a metal moments that are too large, or that the real one lacks, and can choose the wrong order."], "caution": "Some of these results are doubtful; see the notes after them.", "structure": {"cell": {"a": 5.056, "b": 17.8, "c": 7.012}, "sites": [["Ca", "4a", 0, 0, 0], ["Ca", "4c", 0, 0.4146, 0.25], ["Ca", "8f", 0, 0.1826, 0.5111], ["In", "4c", 0, 0.6186, 0.25], ["N", "4c", 0, 0.9061, 0.25]], "relaxed_in": "r²SCAN+rVV10", "starting_structure": "a calculated one from the Alexandria database"}, "values": {"sites": {"Ca1": {"Vzz_1e21_V_per_m2": -9.32, "asymmetry": 0.08, "isotope": "43Ca", "quadrupole_coupling_size_MHz": 9.2, "highest_NQR_line_MHz": 1.97}, "Ca2": {"Vzz_1e21_V_per_m2": -6.15, "asymmetry": 0.41, "isotope": "43Ca", "quadrupole_coupling_size_MHz": 6.06, "highest_NQR_line_MHz": 1.28}, "Ca3": {"Vzz_1e21_V_per_m2": -4.43, "asymmetry": 0.09, "isotope": "43Ca", "quadrupole_coupling_size_MHz": 4.37, "highest_NQR_line_MHz": 0.935}, "In": {"Vzz_1e21_V_per_m2": -5.39, "asymmetry": 0.44, "Vzz_axis": "along c (towards a neighbouring Ca)", "isotope": "115In", "quadrupole_coupling_size_MHz": 101, "highest_NQR_line_MHz": 16.5}, "N": {"Vzz_1e21_V_per_m2": 1.66, "asymmetry": 0.5, "isotope": "14N", "quadrupole_coupling_size_MHz": 0.818, "highest_NQR_line_MHz": 0.716}}}, "ground_state": {"method": "r²SCAN+rVV10", "program": "dft", "energy_above_hull_meV_per_atom": 13, "magnetic_order": "ferromagnetic", "kind_of_order_is_decided_in_this_method": false}, "notes_on_the_results": {"notes": ["At In, a coarser mesh of k-points changes the gradient by 6%.", "By Löwdin's projections, In's p orbital along the axis of Vzz holds 1.07 electrons, and the two across it 1.00 each on average. These counts move charge from anions to cations, so they compare only between sites with like neighbours, and to about 0.03 electron. In our tests an imbalance of under 0.2 electron followed the gradient poorly.", "At Ca1, Ca2, Ca3 and N, a coarser mesh of k-points may change the gradient by up to a quarter, or by 0.04 × 10²¹ V/m² where it is small.", "The remaining notes are on the crystal's structure and ground state.", "The magnetic order is undecided, since no order with opposed spins was tried."]}, "run_times": {"this_property": ["r²SCAN+rVV10 single point with electric field gradients, 2 runs (12 atoms, spin-polarised): 1.8 min (756 k-points) and 4.0 min (320 k-points) on 16 vCPUs (AMD EPYC).", "r²SCAN+rVV10 single point (12 atoms, 320 k-points, spin-polarised): 5.2 min on 16 vCPUs (AMD EPYC).", "Together these used 2.9 vCPU-hours."]}}